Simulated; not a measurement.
{"formula": "Sr2TaN3", "space_group": "C2/c", "property": "point defect", "of": {"defect": "interstitial H"}, "method": {"name": "r²SCAN supercell at one k-point, searched from several starting structures in PBEsol, corrected for its size, and set against HSE06's band edges", "program": "VASP 6.6.1, with our DFT code for the band edges and the permittivity, and pydefect 0.10.1 for the correction", "known_error": "Hydrogen's levels were 0.07 eV from measured ones on average in eight semiconductors, though in wide gaps it came out deep where a shallow state is also seen; formation energies were 0.5 eV off for Schottky and Frenkel pairs, nearly all in halides, and a like calculation of neutral oxygen vacancies was 0.8 eV off."}, "notes": ["Charges from +1 to −1 were calculated, in a supercell of 72 atoms whose images lie 10.6 Å apart. There, at one mean-value k-point, away from Γ, VASP relaxed eleven defect structures with PBEsol, and then, with r²SCAN, the best at each charge that the defect held. A relaxation stops, often at its first step in the second functional, once it is predicted to gain under 4 meV more in the first or 8 meV in the second, and that gain is counted. One that runs out of steps may have up to 50 meV left. The size correction (after Kumagai and Oba) uses a static permittivity of 12.4 to 15.8 by axis.", "Only its likeliest places were calculated, so a lower one may have been missed. Only the nearest neighbours are listed, so longer bonds may be left out. HSE06 often makes so wide a gap too narrow, by a few tenths of an eV or, in the widest, by over 2 eV, so levels may lie further from one edge or both than is given, and one just inside the true gap may be missed. The edges' error also passes into the formation energies of charged states, and of those with a shallow or localised carrier.", "The remaining notes are on the crystal's structure and ground state.", "The gap in r²SCAN is typically 20 to 30% too narrow, by our tests."], "values": {"host_band_gap_eV": 3.51, "stable_charges": [1, -1], "transition_levels": [{"charges": "+1/-1", "above_valence_band_eV": 2.25, "below_conduction_band_eV": 1.26}], "formation_energy_with_fermi_level_at_valence_band_top_eV": {"+1": -1.11, "-1": 3.39}, "formation_energy_with_fermi_level_in_mid_gap_eV": 0.64, "growth_for_these_energies": {"favours_the_defect": "most", "chemical_potentials_from_elements_at_0_K_eV": {"H": -0.71}, "in_equilibrium_with": ["H₂ gas at 1000 K and 1 bar"]}}, "structure": {"cell": {"a": 6.014, "b": 11.276, "c": 12.593, "beta": 92.23}, "sites": [["Sr", "8f", 0.2309, 0.116, 0.4234], ["Sr", "8f", 0.2445, 0.2013, 0.8594], ["Ta", "8f", 0.2347, 0.4982, 0.3364], ["N", "4e", 0, 0.5822, 0.25], ["N", "4e", 0, 0.9999, 0.25], ["N", "8f", 0.1714, 0.3373, 0.3745], ["N", "8f", 0.2117, 0.0934, 0.0411]], "relaxed_in": "r²SCAN", "starting_structure": "a measured one from the Crystallography Open Database"}, "ground_state": {"method": "r²SCAN", "program": "our DFT code", "energy_above_hull_meV_per_atom": 0, "magnetic_order": "none"}, "notes_on_the_results": {"notes": ["Aligned by the mean electrostatic potential, HSE06's valence-band top lies 0.46 eV below r²SCAN's, and its conduction-band bottom 0.17 eV above r²SCAN's, whose gap is 2.88 eV with the supercell's settings. These values leave out spin–orbit coupling, which hardly changes the ground state's gap. Unless it is said below, a deep level stays put while those edges move, so its depth changes by that edge's shift.", "The level (+1/−1) takes more than one electron at once (negative U), and there the charge 0 lies 0.40 eV higher with its electron self-trapped (and its self-interaction taken out).", "At a charge of +1, it has 1 N at 1.03 Å. At a charge of −1, it has 2 Ta at 1.90 to 2.25 Å, 2 Sr at 2.15 to 2.31 Å and 1 N at 2.29 Å.", "The following capture's numbers are only for information, and aren't settled, since one of its two states is never stable. At a charge of 0 the defect can capture a hole from the valence-band top, which frees 2.66 eV. The atoms then move, by 3.4 amu^½ Å in mass-weighted distance, and give 0.79 eV to phonons, so the emission peaks at 1.87 eV. Of that relaxation, 0.18 eV is the correction for the cell's size, mostly for the ions' polarisation beyond it. The motion and its forces are only those within the cell. By the forces that set off that motion, the phonons' mean energy is 53 meV, and so the Huang–Rhys factor is 15. That makes the band 0.48 eV wide at half its height in the cold, and 0.55 eV at 300 K. The two states' parabolas cross 1.1 eV up, which is the classical barrier to capture without light. Any error in HSE06's gap passes into these energies. This capture is at the level (+1/0), 2.66 eV above the valence-band top and 0.86 eV below the conduction-band bottom. That isn't among the levels above, since the state at a charge of 0 misses being stable by 0.40 eV where it comes nearest. In that state the electron traps itself. 35% of its orbital is on one Ta, with 9% on one N, 8% on one Sr and 7% on another Ta nearby. The first Ta's 4 bonds to N, of 1.86 to 2.02 Å, lengthen by between 0.01 and 0.05 Å.", "With the Fermi level at the valence-band top, the formation energy is 1.54 eV at a charge of 0. By these runs that charge is never stable.", "H₂ is taken as no richer than at 1000 K and 1 bar, and all else is at 0 K. With the Fermi level less than 1.11 eV above the valence-band top, or less than 0.12 eV below the conduction-band bottom, its energy is below zero, so it would form until it had pushed the Fermi level back.", "The remaining notes are on the crystal's structure and ground state.", "An estimate puts this formula's other structure higher. It rests on a stored DFT result in our DFT code's r²SCAN+rVV10, shifted by a fit to the scale of our DFT code's r²SCAN. Only the shift depends on a structure that a learned potential relaxed."]}, "run_times": {"this_property": ["Our DFT code, r²SCAN single point (24 atoms, 24 k-points): 18 s on 4 vCPUs (AMD EPYC).", "Our DFT code, HSE06 single point with band energies (24 atoms, 24 k-points, bands at 6 k-points): 3.8 min on 16 vCPUs (AMD EPYC).", "Our DFT code, r²SCAN single point with band energies (24 atoms, 50 k-points, bands at 4 k-points): 10 s on 16 vCPUs (AMD EPYC).", "Our DFT code, r²SCAN DFPT Γ-point phonons, permittivity and Born charges with their ground state (24 atoms, 40 k-points, further k-points of its own for the field's response): 67 s on 16 vCPUs (AMD EPYC).", "pydefect, finite-size charge corrections, 17 runs: 1 to 4 s each on 4 vCPUs, summing to 45 s.", "Its runs, timed or not, include those on the perfect crystal, and any on an element, but not those behind its hull of competing phases."]}}